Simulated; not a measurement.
{"formula": "Cu5Mg4Te3O18", "space_group": "C2/c", "property": "Bader charges", "method": {"name": "r²SCAN+U (U = 3 eV on Cu), with Bader's analysis of the density", "program": "our DFT code", "known_error": "In our tests on over 100 crystals, our DFT code's and VASP's mean charges of an element differed by 0.01 e in the median, and by about 0.3 e at most, in perchlorates, where our DFT code's match a calculation with all the electrons."}, "notes": ["Sites are numbered by element in the order of the structure's list, and are given only where an element's atoms differ by 0.05 e or more.", "A Bader charge is not an oxidation state: in a salt it's usually smaller, and in an alloy it also counts how the atoms share the space.", "Our own script averages the atoms' charges, and gives any maximum of the density on a bond between two like atoms of a non-metal or metalloid to those atoms.", "The values leave out spin–orbit coupling.", "The remaining notes are on the crystal's structure and ground state.", "In our tests on ten oxides and oxychlorides of divalent Cu, the gap in r²SCAN with a U missed measured ones by 0.4 eV on average, and was from 1.0 too narrow to 0.4 too wide.", "r²SCAN+U can choose the wrong magnetic order, or give one to a crystal that really has none."], "caution": "The crystal's structure or ground state is in some doubt; see the notes after the results.", "structure": {"cell": {"a": 14.903, "b": 8.835, "c": 10.229, "beta": 96.98}, "sites": [["Cu", "4e", 0, 0.1694, 0.25], ["Cu", "8f", 0.1514, 0.167, 0.7635], ["Cu", "8f", 0.1654, 0.303, 0.05], ["Mg", "8f", 0.0168, 0.3417, 0.5255], ["Mg", "8f", 0.2014, 0.1359, 0.4211], ["Te", "4a", 0, 0, 0], ["Te", "8f", 0.1559, 0.4925, 0.2961], ["O", "8f", 0.07, 0.1572, 0.4235], ["O", "8f", 0.0717, 0.1672, 0.9467], ["O", "8f", 0.0722, 0.501, 0.4217], ["O", "8f", 0.0763, 0.0089, 0.6636], ["O", "8f", 0.0943, 0.3332, 0.1925], ["O", "8f", 0.1007, 0.35, 0.6857], ["O", "8f", 0.2182, 0.3331, 0.884], ["O", "8f", 0.2306, 0.3516, 0.4016], ["O", "8f", 0.2472, 0.4701, 0.1691]], "relaxed_in": "r²SCAN+U (U = 3 eV on Cu)", "starting_structure": "a calculated one from the Materials Project"}, "values": {"mean_charges_e": {"Cu": 1.25, "Mg": 1.76, "Te": 3.43, "O": -1.31}, "charges_of_unlike_sites_e": {"Te1": 3.4, "Te2": 3.45, "O1": -1.38, "O2": -1.3, "O3": -1.4, "O4": -1.22, "O5": -1.23, "O6": -1.3, "O7": -1.21, "O8": -1.43, "O9": -1.32}, "mean_basin_volumes_Å3": {"Cu": 9.4, "Mg": 5.0, "Te": 8.5, "O": 13.4}}, "ground_state": {"method": "r²SCAN+U", "program": "our DFT code", "energy_above_hull_meV_per_atom": 42, "magnetic_order": "antiferromagnetic", "kind_of_order_is_decided_in_this_method": false}, "notes_on_the_results": {"notes": ["The remaining notes are on the crystal's structure and ground state.", "The magnetic order is undecided, since the lowest states are too close to rank with confidence."]}, "run_times": {"this_property": ["Our DFT code, r²SCAN+U single point with Bader charges (60 atoms, 72 k-points, spin-polarised): 3.5 min on 16 vCPUs (AMD EPYC)."]}}